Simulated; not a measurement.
{"formula": "CuAg4Au5", "space_group": "P4/mmm", "property": "Bader charges", "method": {"name": "r²SCAN, with Bader's analysis of the density", "program": "our DFT code", "known_error": "In our tests on over 100 crystals, our DFT code's and VASP's mean charges of an element differed by 0.01 e in the median, and by about 0.3 e at most, in perchlorates, where our DFT code's match a calculation with all the electrons."}, "notes": ["Sites are numbered by element in the order of the structure's list, and are given only where an element's atoms differ by 0.05 e or more.", "A Bader charge is not an oxidation state: in a salt it's usually smaller, and in an alloy it also counts how the atoms share the space.", "Our own script averages the atoms' charges, and gives any maximum of the density on a bond between two like atoms of a non-metal or metalloid to those atoms.", "Electrons between the atoms, as in an electride, count as an atom's unless the density has a maximum there.", "The values leave out spin–orbit coupling."], "values": {"mean_charges_e": {"Cu": 0.38, "Ag": 0.21, "Au": -0.25}, "charges_of_unlike_sites_e": {"Au1": -0.22, "Au2": -0.29, "Au3": -0.22}, "mean_basin_volumes_Å3": {"Cu": 10.9, "Ag": 15.8, "Au": 18.8}}, "structure": {"cell": {"a": 2.888, "c": 20.134}, "sites": [["Cu", "1a", 0, 0, 0], ["Ag", "2g", 0, 0, 0.19], ["Ag", "2g", 0, 0, 0.3967], ["Au", "1d", 0.5, 0.5, 0.5], ["Au", "2h", 0.5, 0.5, 0.086], ["Au", "2h", 0.5, 0.5, 0.2933]], "relaxed_in": "r²SCAN", "starting_structure": "a calculated one from the Alexandria database"}, "ground_state": {"method": "r²SCAN", "program": "our DFT code", "energy_above_hull_meV_per_atom": 0, "magnetic_order": "none"}, "run_times": {"this_property": ["Our DFT code, r²SCAN single point with Bader charges (10 atoms, 576 k-points): 35 s on 4 vCPUs (AMD EPYC)."]}}